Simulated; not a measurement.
{"formula": "SiH2", "space_group": "P2_1/m", "property": "phonon spectrum", "method": {"name": "harmonic phonons by finite displacements in r²SCAN+rVV10", "program": "The DFT code for the forces and phonopy 4.13 for the interpolation, with our own scripts for the force constants and sums", "known_error": "In our tests of r²SCAN on insulators without moments, the highest optical frequency at Γ, without any longitudinal shift, was typically 1.3% from the measured one (91 crystals) and the entropy at 298 K 1.2% (62), with nine in ten within about 6 and 4%, but one soft polar mode was 30% too low."}, "notes": ["The force constants are from frozen waves at 8 distinct wavevectors, on a superlattice that is at least 9 Å across.", "The LO–TO splitting is from Born charges and ε∞ found by perturbation theory with r²SCAN.", "The optical frequencies at Γ are without the shift of the longitudinal modes.", "The sums over the modes are given whether or not the crystal survives to each temperature, and leave out anharmonicity and thermal expansion.", "The low modes, which move whole molecules or free atoms against one another, weren't tested against measurement.", "An instability between the calculated wavevectors could be missed, as could a weak one to a uniform strain.", "The Debye temperature is that of a Debye spectrum with the same mean frequency, and can lie far from the usual one, which rests on the sound waves.", "The dispersion's lines are in the reciprocal axes of the conventional cell, and run from Γ up to the wave that doubles the primitive cell. A point with * is interpolated, which is least sure for the lowest branches, and can make a real mode imaginary. At ζ = 0 the longitudinal modes have their shift for that direction. On a superlattice under 10 Å across, a low mode with * can be off by half or more, as one was in our test of HfVGe.", "Wavevectors q are in the reciprocal axes of the conventional cell.", "The remaining notes are on the crystal's structure and ground state.", "In a crystal of molecules, the gap in r²SCAN+rVV10 was typically 35 to 45% narrower than by G₀W₀ in our tests."], "caution": "Some of these results are doubtful; see the notes after them.", "structure": {"cell": {"a": 4.654, "b": 12.96, "c": 6.692, "beta": 97.44}, "sites": [["Si", "2e", 0.0597, 0.25, 0.4308], ["Si", "4f", 0.1869, 0.6032, 0.7085], ["Si", "4f", 0.4555, 0.6591, 1.0117], ["H", "2e", 0.1004, 0.25, 0.6554], ["H", "2e", 0.3562, 0.25, 0.3669], ["H", "4f", -0.0191, 0.5185, 0.7385], ["H", "4f", 0.2395, 0.1221, 0.9792], ["H", "4f", 0.3383, 0.6179, 0.1926], ["H", "4f", 0.391, 0.5654, 0.5712]], "relaxed_in": "r²SCAN+rVV10", "starting_structure": "a calculated one from the Materials Project"}, "values": {"has_imaginary_modes": null, "highest_frequency_cm-1": 2222, "optical_frequencies_at_gamma_cm-1": [32, 39, 53, 54, 55, 70, 74, 96, 98, 104, 114, 138, 144, 201, 203, 207, 209, 311, 331, 331, 346, 354, 359, 368, 373, 397, 399, 401, 404, 421, 430, 438, 439, 467, 467, 468, 469, 574, 575, 577, 579, 586, 595, 635, 637, 663, 664, 687, 691, 695, 697, 701, 701, 702, 730, 742, 745, 888, 889, 896, 896, 899, 901, 904, 923, 924, 929, 2142, 2142, 2173, 2174, 2176, 2178, 2184, 2185, 2189, 2190, 2194, 2195, 2195, 2200, 2200, 2201, 2210, 2210, 2210, 2210], "highest_longitudinal_frequency_at_gamma_cm-1": 2217, "frequencies_at_zone_boundary_cm-1": {"q = (0, 1/2, 0)": [26, 26, 32, 32, 41, 41, 51, 51, 67, 67, 98, 98, 110, 110, 141, 141, 202, 202, 208, 208, 316, 316, 349, 349, 350, 350, 370, 370, 399, 399, 402, 402, 428, 428, 437, 437, 467, 467, 469, 469, 574, 574, 580, 580, 590, 590, 636, 636, 664, 664, 690, 690, 695, 695, 702, 702, 729, 729, 745, 745, 888, 888, 897, 897, 903, 903, 919, 919, 927, 927, 2142, 2142, 2174, 2174, 2178, 2178, 2185, 2185, 2189, 2189, 2195, 2195, 2199, 2199, 2201, 2201, 2210, 2210, 2210, 2210], "q = (0, 0, 1/2)": [28, 35, 36, 39, 42, 62, 64, 66, 70, 73, 86, 93, 123, 126, 137, 144, 197, 199, 208, 209, 323, 325, 339, 345, 346, 351, 369, 369, 397, 402, 404, 406, 424, 430, 438, 441, 465, 467, 468, 469, 571, 577, 578, 579, 583, 583, 632, 636, 663, 665, 684, 689, 702, 702, 710, 711, 720, 723, 741, 742, 886, 892, 893, 898, 901, 908, 915, 918, 925, 927, 2142, 2142, 2172, 2173, 2176, 2180, 2187, 2189, 2189, 2190, 2195, 2195, 2197, 2199, 2200, 2202, 2209, 2210, 2212, 2212], "q = (0, 1/2, 1/2)": [36, 36, 48, 48, 49, 49, 56, 56, 72, 72, 90, 90, 124, 124, 141, 141, 197, 197, 209, 209, 324, 324, 344, 344, 347, 347, 368, 368, 401, 401, 403, 403, 430, 430, 437, 437, 466, 466, 469, 469, 576, 576, 579, 579, 581, 581, 634, 634, 664, 664, 686, 686, 703, 703, 708, 708, 724, 724, 742, 742, 888, 888, 898, 898, 903, 903, 917, 917, 926, 926, 2142, 2142, 2173, 2173, 2178, 2178, 2188, 2188, 2190, 2190, 2195, 2195, 2197, 2197, 2201, 2201, 2209, 2209, 2212, 2212], "q = (1/2, 0, 0)": [40, 57, 61, 68, 72, 76, 77, 77, 80, 84, 84, 92, 104, 109, 122, 136, 186, 187, 203, 208, 317, 332, 344, 355, 369, 371, 383, 384, 400, 403, 403, 407, 423, 438, 443, 454, 469, 470, 472, 473, 568, 569, 570, 570, 578, 584, 634, 637, 662, 664, 689, 692, 696, 697, 705, 710, 713, 713, 740, 743, 889, 892, 894, 898, 900, 902, 908, 909, 922, 922, 2148, 2149, 2176, 2176, 2180, 2183, 2186, 2187, 2191, 2192, 2195, 2196, 2198, 2198, 2200, 2202, 2211, 2214, 2215, 2217], "q = (1/2, 0, 1/2)": [53, 62, 67, 69, 71, 76, 76, 82, 84, 85, 93, 94, 103, 110, 119, 132, 187, 188, 206, 207, 309, 326, 342, 363, 367, 372, 373, 394, 400, 400, 402, 405, 430, 443, 443, 457, 466, 468, 472, 472, 563, 570, 570, 575, 589, 593, 636, 637, 662, 662, 683, 685, 694, 695, 698, 700, 707, 712, 740, 741, 888, 890, 894, 901, 903, 903, 904, 907, 922, 926, 2147, 2148, 2176, 2177, 2180, 2180, 2185, 2186, 2190, 2191, 2195, 2195, 2197, 2198, 2200, 2202, 2208, 2211, 2218, 2222], "q = (1/2, 1/2, 0)": [56, 56, 65, 65, 71, 71, 77, 77, 83, 83, 87, 87, 100, 100, 133, 133, 187, 187, 206, 206, 325, 325, 348, 348, 370, 370, 383, 383, 402, 402, 405, 405, 431, 431, 448, 448, 470, 470, 472, 472, 567, 567, 571, 571, 582, 582, 635, 635, 662, 662, 689, 689, 697, 697, 705, 705, 715, 715, 742, 742, 890, 890, 898, 898, 900, 900, 909, 909, 922, 922, 2149, 2149, 2176, 2176, 2182, 2182, 2186, 2186, 2191, 2191, 2196, 2196, 2197, 2197, 2201, 2201, 2212, 2212, 2217, 2217], "q = (1/2, 1/2, 1/2)": [60, 60, 63, 63, 75, 75, 79, 79, 88, 88, 91, 91, 102, 102, 129, 129, 188, 188, 206, 206, 318, 318, 348, 348, 371, 371, 385, 385, 400, 400, 404, 404, 437, 437, 450, 450, 467, 467, 472, 472, 566, 566, 574, 574, 590, 590, 636, 636, 662, 662, 685, 685, 695, 695, 701, 701, 708, 708, 740, 740, 888, 888, 899, 899, 903, 903, 905, 905, 924, 924, 2148, 2148, 2177, 2177, 2180, 2180, 2186, 2186, 2191, 2191, 2195, 2195, 2198, 2198, 2201, 2201, 2210, 2210, 2220, 2220]}, "dispersion_cm-1": {"(ζ, 0, 0)": {"ζ = 0": [0, 0, 0, 32, 39, 53, 54, 55, 70, 74, 97, 98, 104, 114, 138, 144, 201, 203, 208, 209, 311, 331, 336, 351, 354, 359, 368, 373, 397, 399, 401, 404, 421, 430, 439, 439, 467, 467, 468, 469, 573, 575, 577, 579, 586, 595, 635, 637, 663, 664, 687, 694, 697, 701, 701, 702, 713, 730, 742, 745, 888, 896, 896, 898, 899, 901, 904, 923, 924, 929, 2142, 2149, 2173, 2174, 2176, 2181, 2184, 2186, 2189, 2190, 2194, 2195, 2196, 2200, 2200, 2201, 2209, 2210, 2210, 2214], "ζ = 1/4*": [31, 43, 46, 51, 52, 57, 63, 68, 73, 90, 92, 98, 113, 121, 121, 132, 199, 200, 202, 205, 319, 334, 342, 352, 357, 368, 372, 373, 400, 400, 401, 406, 421, 435, 440, 446, 468, 468, 469, 471, 569, 572, 575, 576, 583, 588, 634, 638, 660, 665, 688, 693, 697, 707, 710, 712, 712, 713, 736, 740, 887, 894, 895, 898, 901, 903, 907, 915, 921, 925, 2146, 2149, 2174, 2175, 2178, 2182, 2185, 2187, 2190, 2191, 2195, 2195, 2197, 2199, 2200, 2201, 2210, 2212, 2213, 2216], "ζ = 1/2": [40, 57, 61, 68, 72, 76, 77, 77, 80, 84, 84, 92, 104, 109, 122, 136, 186, 187, 203, 208, 317, 332, 344, 355, 369, 371, 383, 384, 400, 403, 403, 407, 423, 438, 443, 454, 469, 470, 472, 473, 568, 569, 570, 570, 578, 584, 634, 637, 662, 664, 689, 692, 696, 697, 705, 710, 713, 713, 740, 743, 889, 892, 894, 898, 900, 902, 908, 909, 922, 922, 2148, 2149, 2176, 2176, 2180, 2183, 2186, 2187, 2191, 2192, 2195, 2196, 2198, 2198, 2200, 2202, 2211, 2214, 2215, 2217]}, "(0, ζ, 0)": {"ζ = 0": [0, 0, 0, 32, 39, 53, 54, 55, 70, 74, 96, 98, 104, 113, 138, 144, 201, 203, 207, 209, 311, 331, 331, 346, 354, 359, 368, 373, 398, 399, 401, 404, 421, 430, 438, 439, 467, 467, 468, 469, 573, 575, 577, 579, 586, 596, 635, 637, 663, 664, 687, 691, 695, 700, 701, 701, 729, 730, 745, 745, 888, 889, 896, 899, 901, 904, 917, 923, 924, 929, 2142, 2142, 2173, 2175, 2176, 2178, 2184, 2185, 2189, 2190, 2195, 2195, 2199, 2200, 2200, 2201, 2209, 2210, 2210, 2210], "ζ = 1/4*": [14, 16, 23, 35, 36, 47, 54, 55, 67, 72, 97, 98, 106, 112, 139, 143, 201, 203, 207, 208, 312, 322, 341, 347, 352, 357, 368, 372, 398, 400, 400, 403, 423, 432, 434, 440, 467, 467, 468, 469, 573, 576, 578, 579, 587, 594, 635, 637, 664, 664, 688, 692, 694, 698, 702, 702, 729, 730, 745, 745, 888, 889, 896, 898, 902, 903, 918, 921, 926, 929, 2142, 2142, 2173, 2174, 2177, 2178, 2184, 2185, 2189, 2190, 2195, 2195, 2199, 2199, 2201, 2201, 2209, 2210, 2210, 2210], "ζ = 1/2": [26, 26, 32, 32, 41, 41, 51, 51, 67, 67, 98, 98, 110, 110, 141, 141, 202, 202, 208, 208, 316, 316, 349, 349, 350, 350, 370, 370, 399, 399, 402, 402, 428, 428, 437, 437, 467, 467, 469, 469, 574, 574, 580, 580, 590, 590, 636, 636, 664, 664, 690, 690, 695, 695, 702, 702, 729, 729, 745, 745, 888, 888, 897, 897, 903, 903, 919, 919, 927, 927, 2142, 2142, 2174, 2174, 2178, 2178, 2185, 2185, 2189, 2189, 2195, 2195, 2199, 2199, 2201, 2201, 2210, 2210, 2210, 2210]}, "(0, 0, ζ)": {"ζ = 0": [0, 0, 0, 32, 39, 53, 54, 55, 70, 74, 96, 98, 104, 114, 138, 144, 201, 203, 207, 209, 311, 331, 332, 348, 354, 359, 368, 373, 397, 399, 401, 405, 421, 430, 438, 439, 467, 467, 468, 469, 573, 575, 577, 579, 586, 595, 635, 637, 663, 664, 687, 693, 697, 701, 701, 702, 720, 730, 742, 745, 888, 894, 896, 896, 899, 901, 913, 923, 924, 929, 2142, 2142, 2173, 2174, 2176, 2180, 2184, 2188, 2189, 2190, 2194, 2195, 2197, 2200, 2200, 2201, 2209, 2210, 2210, 2212], "ζ = 1/4*": [24, 26, 31, 39, 45, 45, 54, 62, 68, 78, 89, 95, 116, 120, 138, 144, 198, 202, 206, 210, 316, 329, 334, 347, 351, 356, 368, 371, 398, 399, 401, 405, 423, 430, 440, 440, 466, 468, 468, 469, 574, 577, 578, 578, 579, 592, 633, 637, 662, 665, 686, 691, 701, 701, 707, 707, 722, 723, 742, 743, 888, 893, 894, 898, 900, 905, 914, 921, 924, 928, 2142, 2142, 2172, 2173, 2176, 2180, 2186, 2189, 2189, 2190, 2194, 2195, 2197, 2199, 2200, 2201, 2209, 2210, 2211, 2212], "ζ = 1/2": [28, 35, 36, 39, 42, 62, 64, 66, 70, 73, 86, 93, 123, 126, 137, 144, 197, 199, 208, 209, 323, 325, 339, 345, 346, 351, 369, 369, 397, 402, 404, 406, 424, 430, 438, 441, 465, 467, 468, 469, 571, 577, 578, 579, 583, 583, 632, 636, 663, 665, 684, 689, 702, 702, 710, 711, 720, 723, 741, 742, 886, 892, 893, 898, 901, 908, 915, 918, 925, 927, 2142, 2142, 2172, 2173, 2176, 2180, 2187, 2189, 2189, 2190, 2195, 2195, 2197, 2199, 2200, 2202, 2209, 2210, 2212, 2212]}}, "density_of_states": {"bin_width_cm-1": 200, "percent_of_modes": [20, 12, 19, 16, 11, 0, 0, 0, 0, 0, 16, 6]}, "mean_frequency_cm-1": 846, "mean_frequency_by_element_cm-1": {"Si": 296, "H": 1121}, "debye_temperature_of_the_mean_frequency_K": 1623, "widest_gap_cm-1": 1213, "branch_groups": [{"branches": 16, "range_cm-1": [0, 144], "kinetic_energy_percent": {"Si": 85, "H": 15}}, {"branches": 4, "range_cm-1": [186, 210], "kinetic_energy_percent": {"Si": 91}}, {"branches": 12, "range_cm-1": [309, 407], "kinetic_energy_percent": {"H": 52, "Si": 48}}, {"branches": 4, "range_cm-1": [418, 457], "kinetic_energy_percent": {"H": 78, "Si": 22}}, {"branches": 4, "range_cm-1": [465, 473], "kinetic_energy_percent": {"Si": 85, "H": 15}}, {"branches": 6, "range_cm-1": [563, 596], "kinetic_energy_percent": {"H": 89, "Si": 11}}, {"branches": 2, "range_cm-1": [632, 638], "kinetic_energy_percent": {"H": 91}}, {"branches": 2, "range_cm-1": [659, 666], "kinetic_energy_percent": {"H": 91}}, {"branches": 10, "range_cm-1": [681, 745], "kinetic_energy_percent": {"H": 92}}, {"branches": 10, "range_cm-1": [886, 929], "kinetic_energy_percent": {"H": 96}}, {"branches": 2, "range_cm-1": [2142, 2150], "kinetic_energy_percent": {"H": 97}}, {"branches": 14, "range_cm-1": [2172, 2202], "kinetic_energy_percent": {"H": 97}}, {"branches": 4, "range_cm-1": [2208, 2222], "kinetic_energy_percent": {"H": 96}}], "zero_point_energy_meV_per_atom": 157.3, "vibrational_free_energy_meV_per_atom": {"50 K": 157, "100 K": 155, "200 K": 147, "298 K": 135, "600 K": 73, "1000 K": -52}, "vibrational_entropy_J_per_K_mol_atoms": {"50 K": 2.1, "100 K": 4.9, "200 K": 9.8, "298 K": 14.2, "600 K": 25.0, "1000 K": 34.9}, "isochoric_heat_capacity_J_per_K_mol_atoms": {"50 K": 3.0, "100 K": 5.2, "200 K": 9.4, "298 K": 12.7, "600 K": 17.9, "1000 K": 21.0}, "isochoric_specific_heat_at_298_K_J_per_g_K": 1.27, "mean_on_site_force_constant_N_per_m": {"Si": 339, "H": 109}, "rms_displacement_along_one_axis_at_298_K_Å": null, "rms_displacement_along_one_axis_at_0_K_Å": null, "rms_displacement_by_axis_at_298_K_Å": null}, "ground_state": {"method": "r²SCAN+rVV10", "program": "dft", "energy_above_hull_meV_per_atom": 51, "magnetic_order": "none"}, "notes_on_the_results": {"notes": ["The mode of 32 cm⁻¹ at Γ is within the calculation's noise of zero, and so might be imaginary.", "The zone's boundary is listed only where a wave doubles the cell. The softest mode there has 93% of its kinetic energy on Si.", "A mode at Γ or on the zone's boundary is too soft, beside the calculation's noise, to be sure of its frequency or that it's real, so the displacements are unsettled and may be far off, and the sums at 50 to 200 K are less sure than the rest."]}, "run_times": {"this_property": ["r²SCAN+rVV10 single point, 213 runs: from 7 s (30 atoms, 48 k-points) to 41 s (60 atoms, 24 k-points) on 16 vCPUs, summing to 71 min.", "r²SCAN DFPT permittivity and Born charges with their ground state (30 atoms, 24 k-points, further k-points of its own for the field's response): 14 s on 16 vCPUs (AMD EPYC).", "phonopy, phonon spectrum and thermal properties from given force constants (30 atoms): 8 s on 4 vCPUs (AMD EPYC).", "phonopy, phonon density of states from given force constants (30 atoms): 4 s on 4 vCPUs (AMD EPYC).", "phonopy, phonon dispersion from given force constants (30 atoms): 2 s on 4 vCPUs (AMD EPYC).", "Together these used 19 vCPU-hours."]}}